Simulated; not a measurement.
{"property": "core-level binding energies and their shifts (XPS)", "surface": "4H-SiC(0001), with one H on each top Si atom", "species": "The face's own top atoms, with nothing added.", "structure_from": "r²SCAN+rVV10 in our DFT code relaxed it.", "series": ["Core levels of the H-ended close-packed faces of group IV, changing the crystal"], "slab": "The slab was cut from the bulk crystal, with 4 bilayers and an H-capped back. The lowest bilayer and its H are held. Here its cell has 48 C, 48 Si and 24 H in all, on 0.98 nm². It ends on a hexagonally stacked bilayer, which is one of this polytype's two sorts of terrace.", "definition": "A binding energy is the energy that takes one electron out of that atom's core shell, with the other electrons relaxed and the nuclei held, as in the main line of an X-ray photoelectron spectrum (XPS). It counts from the clean face's vacuum level, with the substrate's own lines held where they are on the clean face, as spectra are aligned in practice. A measured spectrum counts from the sample's Fermi level, and so lies several eV lower, so it's the distances between the lines here, the substrate's included, that compare with one. A shift is this line less the other, so that a positive one is a higher binding energy. Its initial-state part is the change in the depth of the shell's Kohn–Sham level without a hole, and its final-state part is the rest, which is negative where the hole is better screened. Satellites, multiplets and vibrations are left out.", "method": "Plane-wave PAW DFT in VASP 6.6.1, in r²SCAN, HSE06 and PBEsol, all on that one structure, with a cutoff of 450 eV, real-space projectors, Gaussian smearing of 0.05 eV, the Γ point, and the Coulomb kernel cut off across the vacuum. The PAW files are C, Si_GW and H. Each energy is the difference of two self-consistent total energies, with and without the hole (ΔSCF). The hole is spherical and has no spin, and the rest of the core is frozen. The runs have no spin. The electron leaves the slab. Our own classical correction turns the thin slab, with a hole in every cell, into a thick solid with one hole. It treats the hole as a charge in a layered dielectric (after Komsa and Pasquarello, Phys. Rev. Lett. 110, 095505, 2013), whose permittivity is the slab's own answer to a field in r²SCAN. With a hole the bands' fillings are held, with few or no empty bands, so VASP's warnings of too few bands and of their order are expected. The energy is minimised until a step gains under 3 meV, or for at most 16 steps (twice, if those still gain over 30), in PBEsol from the ground state's orbitals, and then in each other functional from the last one's. That aims at the state which grows out of the ground state, though where the hole pulls an empty level down, electrons can drift into it. Charges are Bader's, from critic2, and count the hole's own. They're only a rough guide to a shift, since a hole makes its atom's basin swell, and the border between two atoms of one element moves easily. A bond here is a distance within about 0.4 Å of the sum of two covalent radii.", "scale": "The calculation gives only differences, so each functional is made to match one measured line of each element, which no shift depends on: Si 2p3/2 at 107.1 eV in SiH4 gas (our estimate from the 107.3 eV that Ozaki et al., 2016 give for Si 2p, which we take for the doublet's centre); C 1s at 290.84 eV in CH4 gas (as given by Wang and Chong, 2025).", "known_errors": "Our lab check was on bare and ended faces of Si, Ge, diamond and SiC, small organic molecules on Si and Ge, and bare III–V faces. r²SCAN missed 31 measured shifts between two lines of one element in one sample by 0.12 eV on average, or 25% of their mean size (HSE06 by 0.12 eV and PBEsol by 0.14 eV), and by 0.6 at most, and had the right sign in 24 of the 25 of 0.2 eV or more. It missed 6 distances between lines of unlike elements by 0.17 eV on average, or 0.06% (HSE06 by 0.16 eV and PBEsol by 0.24 eV), and by 0.3 at most. In a change of those from one species or surface to another it missed by 0.23 eV, or 25% of the changes' mean size. That met our own marks. On the molecules by which we chose the PAW files, r²SCAN's shifts differed on average from those of all-electron PySCF, whose whole core relaxes, by 0.18 eV for Si (7%; 6 molecules; 0.11 eV in the final-state part alone) and 0.05 eV for C (1%; 10 molecules; 0.03 eV in the final-state part alone). In tests on a few insulators and semiconductors, a line moved by 0.03 eV on average and 0.16 at most with the holes twice as far apart, at the same coverage (21 holes, in PBEsol); by 0.03 eV on average and 0.10 at most with a thicker slab (9 holes, in PBEsol); by 0.01 eV on average and 0.08 at most with a finer k-mesh (15 holes, in PBEsol); by 0.03 eV on average and 0.13 at most with a cutoff of 600 eV and exact projectors (9 holes, in r²SCAN). Between our thin slabs of one compound, the distance of the substrate's own lines from each other varies by up to about 0.4 eV (0.7 in SrTiO₃). A line also depends on its structure: bonds 0.02 Å shorter moved one molecule's Hf 4f by 0.22 eV.", "substrate": {"about": "Its own lines are of a hole on one atom near the clean slab's middle, which is only 4 Å under its outermost atoms, moved by their initial-state shifts to the mean of that element's atoms there.", "binding_energy_eV": {"Si 2p3/2": {"r²SCAN": 105.63, "HSE06": 105.64, "PBEsol": 105.58}, "C 1s": {"r²SCAN": 287.96, "HSE06": 288.04, "PBEsol": 288.17}}, "electronic_permittivity_in_the_slab's_middle_in_r²SCAN": 6.7}, "lines": [{"line": "Si 2p3/2", "atom": "Si1", "which_is": "Si bonded to H and 3 C", "atoms_like_it_with_itself": 12, "bond_lengths_ang": {"H": [1.49], "C": [1.88, 1.88, 1.88]}, "height_over_the_clean_face's_outermost_heavy_atom_ang": 0.0, "binding_energy_eV": {"r²SCAN": 105.52, "HSE06": 105.52, "PBEsol": 105.47}, "shifts": [{"from": "the substrate's own line", "eV": {"r²SCAN": -0.11, "HSE06": -0.12, "PBEsol": -0.11}, "initial-state_part_in_r²SCAN_eV": -0.35, "final-state_part_in_r²SCAN_eV": 0.24}], "in_r²SCAN": {"bader_charge_without_and_with_the_hole_e": [2.72, 1.69], "correction_for_the_hole's_images_already_included_eV": 2.95}}, {"line": "C 1s", "atom": "C2", "which_is": "C bonded to 4 Si", "atoms_like_it_with_itself": 12, "bond_lengths_ang": {"Si": [1.88, 1.88, 1.88, 1.89]}, "height_over_the_clean_face's_outermost_heavy_atom_ang": -0.6, "binding_energy_eV": {"r²SCAN": 288.0, "HSE06": 288.08, "PBEsol": 288.21}, "shifts": [{"from": "the substrate's own line", "eV": {"r²SCAN": 0.04, "HSE06": 0.04, "PBEsol": 0.05}, "initial-state_part_in_r²SCAN_eV": -0.1, "final-state_part_in_r²SCAN_eV": 0.14}], "in_r²SCAN": {"bader_charge_without_and_with_the_hole_e": [-2.75, -2.37], "correction_for_the_hole's_images_already_included_eV": 2.9}}], "agreement_of_the_functionals": {"shifts_whose_sign_they_agree_on": 1, "shifts_whose_sign_they_disagree_on": 0, "other_shifts_within_0.1_eV_of_zero_in_one_or_more": 1, "their_mean_span": "0.01 eV, where the shifts are nearly zero"}, "structure": {"about": "In Å, with z along the outward normal. The atoms with lines are numbered, and the slab's nearest atoms follow.", "cell_ang": [[10.652, 0.0, 0.0], [-5.326, 9.225, 0.0], [0.0, 0.0, 21.0]], "atoms": ["Si1 0.00 0.00 0.00", "C2 1.77 0.00 -0.62", "H 0.00 0.00 1.49", "C -0.89 -1.54 -0.62", "C -0.89 1.54 -0.62", "Si 2.66 -1.54 0.00", "Si 2.66 1.54 0.00", "Si 1.77 0.00 -2.51", "H 2.66 -1.54 1.49", "H 2.66 1.54 1.49", "Si -0.89 -1.54 -2.51", "Si -0.89 1.54 -2.51", "C 1.77 -3.07 -0.62", "C 4.44 -1.54 -0.62", "C 4.44 1.54 -0.62", "Si -2.66 -1.54 0.00", "Si -2.66 1.54 0.00", "Si 0.00 -3.07 0.00", "C 1.78 3.07 -0.62", "Si 0.00 3.07 0.00", "C 0.00 0.00 -3.14", "C 2.66 -1.54 -3.14", "C 2.66 1.54 -3.14", "H -2.66 -1.54 1.49", "H -2.66 1.54 1.49", "H 0.00 -3.07 1.49"]}, "run_times": ["the ground state of a slab in VASP, in PBEsol and then r²SCAN and then HSE06, with its answer to a field (120 atoms): 559 s on 16 vCPUs (AMD EPYC).", "a core hole of a slab in VASP, in PBEsol and then r²SCAN and then HSE06, 4 runs (120 atoms): 324 to 555 s each on 16 vCPUs (AMD EPYC, Intel Xeon)."]}